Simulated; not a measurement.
{"formula": "Sc3TeSe", "space_group": "P2_1/m", "property": "Bader charges", "method": {"name": "r²SCAN, with Bader's analysis of the density", "program": "our DFT code", "known_error": "In our tests on over 100 crystals, our DFT code's and VASP's mean charges of an element differed by 0.01 e in the median, and by about 0.3 e at most, in perchlorates, where our DFT code's match a calculation with all the electrons."}, "notes": ["Sites are numbered by element in the order of the structure's list, and are given only where an element's atoms differ by 0.05 e or more.", "A Bader charge is not an oxidation state: in a salt it's usually smaller, and in an alloy it also counts how the atoms share the space.", "Our own script averages the atoms' charges, and gives any maximum of the density on a bond between two like atoms of a non-metal or metalloid to those atoms.", "Electrons between the atoms, as in an electride, count as an atom's unless the density has a maximum there.", "The values leave out spin–orbit coupling."], "caution": "The crystal's structure or ground state is in some doubt; see the notes after the results.", "values": {"mean_charges_e": {"Sc": 1.1, "Te": -1.62, "Se": -1.69}, "charges_of_unlike_sites_e": {"Sc1": 1.19, "Sc2": 1.04, "Sc3": 1.08}, "mean_basin_volumes_Å3": {"Sc": 15.3, "Te": 37.5, "Se": 29.5}}, "structure": {"cell": {"a": 6.432, "b": 3.93, "c": 8.971, "beta": 95.42}, "sites": [["Sc", "2e", 0.0225, 0.25, 0.1726], ["Sc", "2e", 0.5227, 0.25, 0.1757], ["Sc", "2e", 0.6921, 0.25, 0.5806], ["Te", "2e", 0.2049, 0.25, 0.6563], ["Se", "2e", 0.7383, 0.25, 0.9285]], "relaxed_in": "r²SCAN", "starting_structure": "a calculated one from the Alexandria database"}, "ground_state": {"method": "r²SCAN", "program": "our DFT code", "energy_above_hull_meV_per_atom": 90, "magnetic_order": "antiferromagnetic"}, "notes_on_the_results": {"notes": ["The remaining notes are on the crystal's structure and ground state.", "Only some starts reach its moments, and DFT often gives such a metal moments that the real one lacks, so this one's may not be real.", "In its magnetic order, a distortion shifts atoms by up to 0.01 Å, which is averaged out in the structure that is given."]}, "run_times": {"this_property": ["Our DFT code, r²SCAN single point with Bader charges (20 atoms, 224 k-points, spin-polarised): 6.2 min on 16 vCPUs (AMD EPYC)."]}}